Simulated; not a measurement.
{"formula": "Sr3MgIn3", "space_group": "C2/m", "property": "electric field gradients and quadrupole couplings", "method": {"name": "r²SCAN", "program": "dft", "known_error": "In our tests on 74 crystals, 83 quadrupole couplings of various elements lay typically 10% from the measured ones, and within 25% four times in five, though small ones can be far off."}, "notes": ["The gradients are for atoms at rest. Vzz is the tensor's principal value of largest size. A coupling is the size of eQVzz/h, for the isotope's tabulated quadrupole moment Q (Stone, IAEA, INDC(NDS)-0833, 2021). A site's number counts its element's sites in the structure's order.", "Spin–orbit coupling is left out, which can move the gradients at and beside In. In our tests it moved some heavy elements' by next to nothing, and Bi's in Bi₂Se₃ by over half."], "caution": "Some of these results are doubtful; see the notes after them.", "structure": {"cell": {"a": 12.46, "b": 4.951, "c": 16.514, "beta": 110.59}, "sites": [["Sr", "4i", 0.0267, 0, 0.3809], ["Sr", "4i", 0.1073, 0, 0.923], ["Sr", "4i", 0.2433, 0, 0.2276], ["Mg", "4i", 0.2587, 0, 0.5924], ["In", "4i", 0.3739, 0, 0.4548], ["In", "4i", 0.3953, 0, 0.9226], ["In", "4i", 0.4616, 0, 0.766]], "relaxed_in": "r²SCAN", "starting_structure": "a calculated one from the Alexandria database"}, "values": {"sites": {"Sr1": {"Vzz_1e21_V_per_m2": 4.05, "asymmetry": 0.13, "isotope": "87Sr", "quadrupole_coupling_size_MHz": 29.9, "highest_NQR_line_MHz": 4.97}, "Sr2": {"Vzz_1e21_V_per_m2": 0.89, "asymmetry": 0.56, "isotope": "87Sr", "quadrupole_coupling_size_MHz": 6.55, "highest_NQR_line_MHz": 1.06}, "Sr3": {"Vzz_1e21_V_per_m2": 2.16, "asymmetry": 0.91, "isotope": "87Sr", "quadrupole_coupling_size_MHz": 16.0, "highest_NQR_line_MHz": 2.47}, "Mg": {"Vzz_1e21_V_per_m2": 0.63, "asymmetry": 0.67, "isotope": "25Mg", "quadrupole_coupling_size_MHz": 3.05, "highest_NQR_line_MHz": 0.852}, "In1": {"Vzz_1e21_V_per_m2": -6.72, "asymmetry": 0.88, "Vzz_axis": "along b", "isotope": "115In", "quadrupole_coupling_size_MHz": 125, "highest_NQR_line_MHz": 19.5}, "In2": {"Vzz_1e21_V_per_m2": 3.26, "asymmetry": 0.82, "Vzz_axis": "along b", "isotope": "115In", "quadrupole_coupling_size_MHz": 60.8, "highest_NQR_line_MHz": 9.56}, "In3": {"Vzz_1e21_V_per_m2": 3.64, "asymmetry": 0.53, "Vzz_axis": "along b", "isotope": "115In", "quadrupole_coupling_size_MHz": 67.9, "highest_NQR_line_MHz": 11.1}}}, "ground_state": {"method": "r²SCAN", "program": "dft", "energy_above_hull_meV_per_atom": 27, "magnetic_order": "none"}, "notes_on_the_results": {"notes": ["By Löwdin's projections, In1's p orbital along the axis of Vzz holds 1.05 electrons, and the two across it 0.89 each on average; In2's p orbital along the axis of Vzz holds 0.83 electrons, and the two across it 0.79 each on average; In3's p orbital along the axis of Vzz holds 0.85 electrons, and the two across it 0.87 each on average. These counts move charge from anions to cations, so they compare only between sites with like neighbours, and to about 0.03 electron. In our tests an imbalance of under 0.2 electron followed the gradient poorly.", "At Sr1, Sr2, Sr3 and Mg, a coarser mesh of k-points may change the gradient by up to a quarter, or by 0.04 × 10²¹ V/m² where it is small.", "Where the asymmetry is near 1, Vzz's sign and axis say little."]}, "run_times": {"this_property": ["r²SCAN single point with electric field gradients, 2 runs (14 atoms): 18 s (225 k-points) and 32 s (432 k-points) on 16 vCPUs (AMD EPYC).", "r²SCAN single point (14 atoms, 225 k-points): 26 s on 16 vCPUs (AMD EPYC).", "Together these used 20 vCPU-minutes."]}}